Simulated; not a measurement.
{"formula": "La2ZrRh4As3", "space_group": "P-4m2", "property": "plasma frequency and Fermi velocity", "method": {"name": "r²SCAN", "program": "The DFT code and BoltzTraP2 26.3.1", "known_error": "In our tests on 28 metals, its plasma frequencies missed the measured ones by 13% in the median and were mostly too high, most of all in the magnets Fe and FeSn, at 1.7 and 2.6 times the measured."}, "notes": ["BoltzTraP2 interpolated the bands from 276 irreducible k-points. The sums over the Fermi surface are at 300 K, without spin–orbit coupling. The plasma frequency is Drude's, unscreened. All electrons are taken to have one mean free path λ, which isn't calculated. Correlations that make electrons heavier are left out."], "values": {"plasma_frequency_eV": 1.82, "rms_fermi_velocity_1e5_m_per_s": 1.97, "resistivity_times_mean_free_path_1e-16_ohm_m2": 32.9, "lowest_plasma_frequency_eV": 1.64, "highest_plasma_frequency_eV": 1.9, "resistivity_times_mean_free_path_along_best_axis_1e-16_ohm_m2": 29.6, "resistivity_times_mean_free_path_along_worst_axis_1e-16_ohm_m2": 42.0}, "structure": {"cell": {"a": 4.163, "c": 11.057}, "sites": [["La", "2g", 0, 0.5, 0.2695], ["Zr", "1a", 0, 0, 0], ["Rh", "1c", 0.5, 0.5, 0.5], ["Rh", "1d", 0, 0, 0.5], ["Rh", "2g", 0, 0.5, 0.856], ["As", "1b", 0.5, 0.5, 0], ["As", "2g", 0, 0.5, 0.6315]], "relaxed_in": "r²SCAN", "starting_structure": "a calculated one from the Alexandria database"}, "ground_state": {"method": "r²SCAN", "program": "dft", "energy_above_hull_meV_per_atom": 112, "magnetic_order": "none"}, "notes_on_the_results": {"notes": ["The plasma frequency is 1.90 eV in the ab plane and 1.64 along c, with a root mean square of 1.82. On their own k-mesh, these sums have 0.62 states per eV and atom at the Fermi level.", "The resistivity times λ is 29.6 × 10⁻¹⁶ Ω m² in the ab plane and 42.0 along c, with a harmonic mean of 32.9."]}, "run_times": {"this_property": ["r²SCAN single point with band energies (10 atoms, 256 k-points, bands at 50 k-points): 21 s on 4 vCPUs (AMD EPYC).", "r²SCAN single point with band energies, 4 runs (10 atoms, 256 k-points): from 13 s (bands at 115 k-points) to 30 s (bands at 320 k-points) on 16 vCPUs, summing to 91 s.", "BoltzTraP2, band interpolation and Boltzmann transport, 3 runs (10 atoms, 7 bands): from 3 s (50 irreducible k-points) to 3 s (276 irreducible k-points) on 4 vCPUs (Intel Xeon), summing to 9 s.", "Together these used 26 vCPU-minutes."]}}